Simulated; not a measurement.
{"formula": "InSiP3", "space_group": "Pnma", "property": "phonon spectrum", "method": {"name": "harmonic phonons by finite displacements in r²SCAN", "program": "The DFT code for the forces and phonopy 4.13 for the interpolation, with our own scripts for the force constants and sums", "known_error": "In our tests of r²SCAN on insulators without moments, the highest optical frequency at Γ, without any longitudinal shift, was typically 1.3% from the measured one (91 crystals) and the entropy at 298 K 1.2% (62), with nine in ten within about 6 and 4%, but one soft polar mode was 30% too low."}, "notes": ["The force constants are from frozen waves at 8 distinct wavevectors, on a superlattice that is at least 12 Å across.", "The sums over the modes are given whether or not the crystal survives to each temperature, and leave out anharmonicity and thermal expansion.", "An instability between the calculated wavevectors could be missed, as could a weak one to a uniform strain.", "The Debye temperature is that of a Debye spectrum with the same mean frequency, and can lie far from the usual one, which rests on the sound waves.", "The dispersion's lines are in the reciprocal axes of the conventional cell, and run from Γ up to the wave that doubles the primitive cell. A point with * is interpolated, which is least sure for the lowest branches, and can make a real mode imaginary. Without the LO–TO splitting, its longitudinal modes may be too low at ζ = 0, and any interpolated point is less sure.", "Wavevectors q are in the reciprocal axes of the conventional cell."], "caution": "Some of these results are doubtful; see the notes after them.", "values": {"has_imaginary_modes": false, "highest_frequency_cm-1": 504, "optical_frequencies_at_gamma_cm-1": [43, 57, 63, 66, 71, 79, 97, 98, 101, 105, 122, 126, 136, 148, 150, 179, 181, 200, 200, 202, 203, 222, 240, 243, 250, 254, 265, 270, 274, 281, 282, 285, 286, 286, 292, 299, 302, 319, 322, 357, 367, 423, 432, 439, 452, 457, 458, 458, 460, 463, 471, 472, 472, 474, 476, 488, 504], "frequencies_at_zone_boundary_cm-1": {"q = (0, 1/2, 0)": [43, 43, 50, 50, 64, 64, 71, 71, 85, 85, 99, 99, 124, 124, 148, 148, 156, 156, 172, 172, 178, 178, 217, 217, 222, 222, 236, 236, 264, 264, 275, 275, 281, 281, 290, 290, 292, 292, 303, 303, 321, 321, 363, 363, 426, 426, 450, 450, 457, 457, 467, 467, 470, 470, 472, 472, 476, 476, 486, 486], "q = (1/2, 0, 1/2)": [52, 52, 59, 59, 73, 73, 90, 90, 109, 109, 112, 112, 126, 126, 129, 129, 156, 156, 183, 183, 184, 184, 197, 197, 215, 215, 228, 228, 245, 245, 254, 254, 282, 282, 289, 289, 309, 309, 309, 309, 340, 340, 360, 360, 437, 437, 450, 450, 453, 453, 460, 460, 465, 465, 472, 472, 472, 472, 502, 502], "q = (0, 0, 1/2)": [54, 54, 70, 70, 74, 74, 77, 77, 89, 89, 94, 94, 110, 110, 138, 138, 149, 149, 177, 177, 181, 181, 196, 196, 241, 241, 249, 249, 258, 258, 275, 275, 283, 283, 284, 284, 293, 293, 300, 300, 317, 317, 367, 367, 425, 425, 451, 451, 454, 454, 459, 459, 466, 466, 470, 470, 479, 479, 499, 499], "q = (1/2, 0, 0)": [55, 55, 58, 58, 67, 67, 88, 88, 102, 102, 112, 112, 113, 113, 139, 139, 160, 160, 185, 185, 197, 197, 198, 198, 210, 210, 220, 220, 256, 256, 259, 259, 272, 272, 286, 286, 307, 307, 311, 311, 341, 341, 357, 357, 440, 440, 451, 451, 452, 452, 460, 460, 466, 466, 472, 472, 477, 477, 497, 497], "q = (1/2, 1/2, 1/2)": [56, 56, 56, 56, 83, 83, 83, 83, 117, 117, 117, 117, 139, 139, 139, 139, 165, 165, 165, 165, 193, 193, 193, 193, 220, 220, 220, 220, 243, 243, 243, 243, 283, 283, 283, 283, 309, 309, 309, 309, 352, 352, 352, 352, 442, 442, 442, 442, 460, 460, 460, 460, 467, 467, 467, 467, 484, 484, 484, 484], "q = (1/2, 1/2, 0)": [58, 58, 58, 58, 79, 79, 79, 79, 107, 107, 107, 107, 144, 144, 144, 144, 165, 165, 165, 165, 193, 193, 193, 193, 218, 218, 218, 218, 249, 249, 249, 249, 281, 281, 281, 281, 309, 309, 309, 309, 351, 351, 351, 351, 442, 442, 442, 442, 462, 462, 462, 462, 469, 469, 469, 469, 482, 482, 482, 482], "q = (0, 1/2, 1/2)": [63, 63, 67, 67, 74, 74, 78, 78, 87, 87, 97, 97, 133, 133, 146, 146, 163, 163, 167, 167, 174, 174, 188, 188, 235, 235, 240, 240, 257, 257, 277, 277, 280, 280, 288, 288, 292, 292, 298, 298, 320, 320, 368, 368, 426, 426, 449, 449, 455, 455, 467, 467, 468, 468, 469, 469, 477, 477, 489, 489]}, "dispersion_cm-1": {"(ζ, 0, 0)": {"ζ = 0": [0, 0, 0, 43, 57, 63, 66, 71, 79, 97, 98, 101, 105, 122, 126, 136, 148, 150, 179, 181, 200, 200, 202, 203, 222, 240, 243, 250, 254, 265, 270, 274, 281, 282, 285, 286, 286, 292, 299, 302, 319, 322, 357, 367, 423, 432, 439, 453, 457, 458, 458, 460, 463, 471, 472, 472, 474, 476, 488, 504], "ζ = 1/4*": [37, 39, 47, 63, 64, 67, 79, 86, 91, 98, 99, 100, 102, 119, 125, 140, 151, 156, 180, 182, 198, 201, 201, 203, 224, 224, 229, 232, 252, 264, 266, 268, 276, 279, 279, 292, 294, 298, 306, 307, 329, 336, 351, 367, 429, 440, 440, 452, 454, 457, 459, 460, 464, 469, 472, 472, 475, 477, 491, 502], "ζ = 1/2": [55, 55, 58, 58, 67, 67, 88, 88, 102, 102, 112, 112, 113, 113, 139, 139, 160, 160, 185, 185, 197, 197, 198, 198, 210, 210, 220, 220, 256, 256, 259, 259, 272, 272, 286, 286, 307, 307, 311, 311, 341, 341, 357, 357, 440, 440, 451, 451, 452, 452, 460, 460, 466, 466, 472, 472, 477, 477, 497, 497]}, "(0, ζ, 0)": {"ζ = 0": [0, 0, 0, 43, 57, 63, 66, 71, 79, 97, 98, 101, 105, 122, 126, 136, 148, 150, 179, 181, 200, 200, 202, 203, 222, 240, 243, 250, 254, 265, 270, 274, 281, 282, 285, 286, 286, 292, 299, 302, 319, 322, 357, 367, 423, 432, 439, 453, 457, 458, 458, 460, 463, 471, 472, 472, 474, 476, 488, 504], "ζ = 1/4*": [26, 28, 45, 52, 58, 63, 68, 71, 74, 98, 100, 100, 117, 124, 131, 139, 148, 149, 178, 179, 188, 195, 206, 208, 222, 238, 239, 241, 258, 266, 271, 276, 279, 285, 287, 287, 289, 292, 300, 303, 320, 322, 359, 366, 423, 430, 442, 454, 457, 457, 461, 462, 465, 471, 472, 474, 475, 476, 484, 498], "ζ = 1/2": [43, 43, 50, 50, 64, 64, 71, 71, 85, 85, 99, 99, 124, 124, 148, 148, 156, 156, 172, 172, 178, 178, 217, 217, 222, 222, 236, 236, 264, 264, 275, 275, 281, 281, 290, 290, 292, 292, 303, 303, 321, 321, 363, 363, 426, 426, 450, 450, 457, 457, 467, 467, 470, 470, 472, 472, 476, 476, 486, 486]}, "(0, 0, ζ)": {"ζ = 0": [0, 0, 0, 43, 57, 63, 66, 71, 79, 97, 98, 101, 105, 122, 126, 136, 148, 150, 179, 181, 200, 200, 202, 203, 222, 240, 243, 250, 254, 265, 270, 274, 281, 282, 285, 286, 286, 292, 299, 302, 319, 322, 357, 367, 423, 432, 439, 453, 457, 458, 458, 460, 463, 471, 472, 472, 474, 476, 488, 504], "ζ = 1/4*": [37, 42, 51, 58, 63, 69, 73, 75, 82, 92, 96, 98, 100, 119, 132, 138, 149, 150, 176, 180, 190, 192, 197, 200, 233, 241, 242, 254, 254, 262, 271, 275, 281, 283, 285, 287, 289, 290, 300, 301, 319, 319, 362, 367, 423, 429, 444, 453, 456, 457, 458, 459, 464, 470, 471, 471, 474, 479, 493, 503], "ζ = 1/2": [54, 54, 70, 70, 74, 74, 77, 77, 89, 89, 94, 94, 110, 110, 138, 138, 149, 149, 177, 177, 181, 181, 196, 196, 241, 241, 249, 249, 258, 258, 275, 275, 283, 283, 284, 284, 293, 293, 300, 300, 317, 317, 367, 367, 425, 425, 451, 451, 454, 454, 459, 459, 466, 466, 470, 470, 479, 479, 499, 499]}}, "density_of_states": {"bin_width_cm-1": 40, "percent_of_modes": [0, 11, 9, 9, 9, 7, 10, 11, 4, 2, 3, 20, 4]}, "mean_frequency_cm-1": 266, "mean_frequency_by_element_cm-1": {"In": 101, "Si": 346, "P": 295}, "debye_temperature_of_the_mean_frequency_K": 511, "widest_gap_cm-1": 55, "branch_groups": [{"branches": 40, "range_cm-1": [0, 311], "kinetic_energy_percent": {"P": 58, "In": 30, "Si": 12}}, {"branches": 4, "range_cm-1": [317, 368], "kinetic_energy_percent": {"P": 94}}, {"branches": 16, "range_cm-1": [423, 504], "kinetic_energy_percent": {"P": 57, "Si": 43}}], "zero_point_energy_meV_per_atom": 49.5, "vibrational_free_energy_meV_per_atom": {"50 K": 49, "100 K": 47, "200 K": 33, "298 K": 11, "600 K": -96, "1000 K": -295}, "vibrational_entropy_J_per_K_mol_atoms": {"50 K": 2.5, "100 K": 7.6, "200 K": 17.6, "298 K": 25.5, "600 K": 41.4, "1000 K": 53.8}, "isochoric_heat_capacity_J_per_K_mol_atoms": {"50 K": 4.7, "100 K": 10.6, "200 K": 18.1, "298 K": 21.2, "600 K": 23.9, "1000 K": 24.6}, "isochoric_specific_heat_at_298_K_J_per_g_K": 0.45, "mean_on_site_force_constant_N_per_m": {"In": 95, "Si": 231, "P": 185}, "rms_displacement_along_one_axis_at_298_K_Å": {"In": 0.107, "Si": 0.081, "P": 0.082}, "rms_displacement_along_one_axis_at_0_K_Å": {"In": 0.043, "Si": 0.048, "P": 0.048}, "rms_displacement_by_axis_at_298_K_Å": {"In": {"a": 0.086, "b": 0.11, "c": 0.121}, "Si": {"a": 0.08, "b": 0.074, "c": 0.087}, "P": {"a": 0.08, "b": 0.081, "c": 0.086}}}, "structure": {"cell": {"a": 6.124, "b": 10.182, "c": 6.58}, "sites": [["In", "4a", 0, 0, 0], ["Si", "4c", 0.0005, 0.25, 0.4199], ["P", "4c", 0.1296, 0.25, 0.1011], ["P", "8d", 0.0968, 0.0665, 0.5927]], "relaxed_in": "r²SCAN", "starting_structure": "a calculated one from the Alexandria database"}, "ground_state": {"method": "r²SCAN", "program": "dft", "energy_above_hull_meV_per_atom": 19, "magnetic_order": "none"}, "notes_on_the_results": {"notes": ["With so small a gap the electrons are smeared by 0.15 eV, as a metal's are, which can put some of them across it.", "The band gap in r²SCAN is too small for Born charges, so the LO–TO splitting is left out near Γ, and the top of each band of modes may be too low. So may the highest frequency, and any gap between the bands may be too wide or not be real.", "The zone's boundary is listed only where a wave doubles the cell. The softest mode there has 78% of its kinetic energy on In and 19% on P, and moves the atoms mostly along c. In moves furthest.", "The remaining notes are on the crystal's structure and ground state.", "In r²SCAN, a gap as narrow as this crystal's is often half the real one, or less."]}, "run_times": {"this_property": ["r²SCAN single point, 81 runs: from 14 s (20 atoms, 128 k-points) to 2.4 min (40 atoms, 64 k-points) on 16 vCPUs (Intel Xeon), summing to 87 min.", "phonopy, phonon spectrum and thermal properties from given force constants (20 atoms): 2 s on 4 vCPUs (Intel Xeon).", "phonopy, phonon density of states from given force constants (20 atoms): 2 s on 4 vCPUs (Intel Xeon).", "phonopy, phonon dispersion from given force constants (20 atoms): 1 s on 4 vCPUs (Intel Xeon).", "Together these used 23 vCPU-hours."]}}